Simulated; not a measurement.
{"material": "amorphous Hf₈₀Si₂₀ oxide", "family": "optical oxide films and glasses", "design": {"base": "Hf", "second": "Si", "second_percent": 20, "third": null, "third_percent": 0, "fourth": null, "fourth_percent": 0}, "nominal_atomic_percent": {"Hf": 26.67, "O": 66.67, "Si": 6.67}, "method": "One cell of this glass, which learned potentials quenched from the melt and DFT then relaxed. One cell's values scatter about the glass's. Springs kept the hot anions from pairing. So fast a quench leaves more disorder than a real glass has, and the composition may really crystallise or unmix. VASP then calculated the cells in r²SCAN+rVV10 at one k-point, without spin. A cell counts as relaxed if no force is over 0.15 eV/Å. A learned potential proposes how the ions follow a strain or a field, and directions in which it slides are pinned. That can leave one cell's modulus a fifth too high. The moduli are Voigt's averages, an upper bound. Neighbours are counted within 1.32 times the cation's usual distance to its three nearest anions, and their means are over the cations. The mean bond length averages each kind of bond's median. The formation energy is from the elements' crystals and molecules, whose runs had their own cutoff and k-meshes, with no correction. The electrons' responses are plain r²SCAN's. The spectrum is of independent electrons on a finer mesh, with the empty bands raised by HSE06's shift. Tauc's line is fitted where α is 30,000 to 200,000 per cm, and no gap is given where it ends well below the cells' lowest transitions. The index is at 633 nm, from ε∞ in a finite field, with that spectrum's dispersion.", "check_against_measurements": {"summary": "Against measurements on dense films and bulk glasses of oxides and oxynitrides, this method's mean error, and its root-mean-square error in a change, were: density 1% low and 5% (45 cases); Young's modulus 18% low and 21% (29 cases); index 1% high and 3% (34 cases); dielectric constant κ 3% low and 37% (76 cases); Tauc gap 13% low and 23% (31 cases, and 1 with no value). Over amorphous materials of all sorts, they were 1% high and 2% for 50 bond lengths, and 1% high and 13% for 53 coordination numbers. No formation energy or thermal conductivity was compared.", "properties": {"density": {"bar": "met", "least_change_taken_as_resolved": "12%"}, "Young's modulus": {"bar": "missed, with an error in a change of 21% (23% among films), against a bar of 11% and 64% for predicting no change", "least_change_taken_as_resolved": "26%"}, "refractive index": {"bar": "missed, with an error in a change of 4.1% among films, against a bar of 3.5% and 19% for predicting no change", "least_change_taken_as_resolved": "7%"}, "dielectric constant κ": {"bar": "missed, with an error in a change of 37% (45% among films), against a bar of 15% and 90% for predicting no change", "least_change_taken_as_resolved": "57%"}, "Tauc gap": {"bar": "missed, with an error in a change of 23%, against a bar of 9% and 39% for predicting no change", "least_change_taken_as_resolved": "26%"}, "mean bond length": {"bar": "missed, with an error in a change of 2.7% among films, against a bar of 2% and 22% for predicting no change", "least_change_taken_as_resolved": "4%"}, "mean coordination number": {"bar": "missed, with an error in a change of 13% (15% among films), against a bar of 10% and 69% for predicting no change", "least_change_taken_as_resolved": "17%"}}}, "atoms_in_the_cell": {"Hf": 27, "O": 68, "Si": 7}, "density_g_per_cm3": 7.931, "youngs_modulus_gpa": 130.116, "mean_coordination": 5.647, "mean_bond_length_angstrom": 2.025, "formation_energy_ev_per_atom": -3.566, "static_dielectric_constant": 14.841, "refractive_index": 1.972, "tauc_gap_ev": 5.795, "bulk_modulus_gpa": 121.319, "shear_modulus_gpa": 49.24, "electronic_dielectric_constant": 3.787, "hse06_gap_between_levels_at_gamma_ev": 5.581, "failures": [], "structure_from_the_learned_potential": {"cubic_cell_side_angstrom": 10.873, "positions_angstrom": {"Hf": [[0.201, 10.392, 2.836], [9.583, 6.203, 7.436], [7.85, 0.825, 9.903], [2.586, 1.014, 8.206], [6.283, 4.094, 1.27], [9.856, 8.513, 0.289], [4.167, 5.769, 9.434], [5.549, 2.343, 4.318], [0.946, 10.22, 5.946], [5.26, 8.9, 8.657], [8.916, 9.449, 8.035], [7.665, 0.192, 2.246], [10.158, 2.282, 4.352], [2.505, 4.165, 0.987], [4.139, 5.375, 4.206], [1.084, 6.876, 4.309], [7.68, 6.586, 10.106], [2.024, 9.449, 0.38], [1.498, 4.545, 8.429], [6.54, 4.863, 6.948], [10.662, 1.909, 0.459], [1.664, 8.237, 8.301], [10.281, 2.238, 7.976], [4.187, 10.107, 5.874], [7.412, 1.248, 6.526], [9.82, 5.039, 1.767], [7.02, 7.618, 2.413]], "O": [[5.546, 4.219, 8.643], [5.681, 4.109, 3.212], [9.531, 6.371, 0.354], [4.291, 10.506, 7.937], [3.986, 2.142, 9.156], [3.477, 7.678, 8.958], [2.665, 0.547, 6.117], [2.143, 10.217, 9.292], [4.199, 9.438, 4.016], [6.656, 6.017, 0.923], [3.804, 3.343, 4.973], [0.497, 8.765, 1.63], [7.239, 8.364, 4.278], [8.442, 6.286, 3.199], [8.215, 5.294, 5.874], [5.148, 7.036, 2.962], [2.117, 0.197, 3.025], [8.048, 5.352, 8.47], [8.231, 3.897, 1.386], [6.32, 2.688, 10.63], [9.348, 10.117, 9.997], [7.794, 8.211, 0.569], [9.594, 4.205, 3.853], [3.268, 5.188, 7.858], [8.173, 7.798, 6.803], [7.437, 1.477, 3.778], [3.178, 8.374, 1.714], [3.072, 7.183, 4.147], [8.802, 0.684, 7.986], [5.698, 8.719, 6.51], [0.355, 6.145, 2.738], [5.941, 6.896, 9.062], [0.803, 8.239, 10.146], [0.352, 3.806, 1.005], [2.138, 5.167, 5.252], [0.592, 0.733, 7.466], [0.717, 6.463, 7.94], [4.949, 9.029, 10.618], [2.044, 3.05, 7.047], [9.098, 9.728, 2.304], [10.416, 1.552, 2.519], [0.771, 0.167, 0.697], [10.792, 9.053, 7.278], [9.36, 2.301, 9.757], [7.906, 10.14, 6.146], [6.556, 1.743, 8.369], [2.975, 4.931, 2.635], [7.028, 9.834, 8.868], [6.528, 3.111, 6.025], [6.061, 9.548, 2.185], [1.12, 2.794, 4.652], [10.43, 4.275, 7.664], [0.727, 8.882, 4.315], [4.551, 1.443, 2.89], [10.246, 6.396, 5.362], [6.415, 0.287, 0.48], [4.436, 4.543, 0.262], [1.056, 2.547, 9.37], [2.184, 5.299, 10.189], [10.505, 0.28, 4.718], [5.352, 5.786, 5.773], [3.775, 10.831, 0.998], [2.465, 8.881, 6.513], [9.177, 7.651, 9.086], [5.577, 0.72, 5.616], [8.687, 1.16, 0.864], [2.544, 2.221, 1.314], [9.144, 2.3, 6.134]], "Si": [[3.905, 8.147, 3.116], [3.187, 1.015, 2.156], [5.255, 10.097, 0.854], [5.488, 2.687, 9.226], [9.06, 5.578, 4.538], [2.255, 3.542, 5.509], [7.197, 8.684, 5.821]]}}, "structure_relaxed_by_dft": {"cubic_cell_side_angstrom": 10.852, "positions_angstrom": {"Hf": [[0.194, 10.364, 2.824], [9.576, 6.188, 7.421], [7.838, 0.808, 9.896], [2.579, 1.015, 8.186], [6.259, 4.093, 1.281], [9.843, 8.491, 0.29], [4.154, 5.765, 9.428], [5.551, 2.357, 4.328], [0.944, 10.218, 5.918], [5.251, 8.871, 8.622], [8.897, 9.431, 8.015], [7.641, 0.188, 2.254], [10.088, 2.267, 4.336], [2.49, 4.16, 0.988], [4.139, 5.372, 4.204], [1.085, 6.87, 4.317], [7.665, 6.577, 10.069], [2.023, 9.426, 0.372], [1.501, 4.54, 8.404], [6.523, 4.877, 6.962], [10.635, 1.903, 0.464], [1.656, 8.235, 8.274], [10.251, 2.232, 7.964], [4.181, 10.094, 5.858], [7.388, 1.251, 6.534], [9.808, 5.028, 1.769], [7.017, 7.598, 2.384]], "O": [[5.535, 4.207, 8.647], [5.69, 4.116, 3.227], [9.506, 6.37, 0.364], [4.276, 10.484, 7.921], [3.965, 2.138, 9.161], [3.462, 7.674, 8.955], [2.661, 0.558, 6.087], [2.127, 10.192, 9.261], [4.195, 9.428, 3.999], [6.634, 6.01, 0.9], [3.787, 3.321, 4.948], [0.521, 8.737, 1.627], [7.236, 8.367, 4.25], [8.424, 6.282, 3.189], [8.183, 5.284, 5.861], [5.15, 7.011, 2.961], [2.117, 0.188, 3.01], [8.046, 5.326, 8.461], [8.214, 3.895, 1.394], [6.294, 2.678, 10.642], [9.33, 10.097, 9.974], [7.772, 8.206, 0.542], [9.575, 4.202, 3.842], [3.275, 5.181, 7.839], [8.153, 7.775, 6.79], [7.466, 1.501, 3.785], [3.2, 8.357, 1.697], [3.069, 7.172, 4.139], [8.785, 0.68, 7.972], [5.684, 8.7, 6.484], [0.358, 6.137, 2.743], [5.937, 6.867, 8.985], [0.793, 8.223, 10.116], [0.353, 3.801, 0.998], [2.126, 5.154, 5.25], [0.593, 0.738, 7.443], [0.724, 6.454, 7.912], [4.958, 8.985, 10.586], [2.055, 3.036, 7.035], [9.079, 9.696, 2.284], [10.409, 1.549, 2.509], [0.753, 0.156, 0.684], [10.773, 9.048, 7.255], [9.332, 2.298, 9.747], [7.887, 10.12, 6.144], [6.533, 1.725, 8.38], [2.973, 4.923, 2.635], [7.01, 9.811, 8.85], [6.498, 3.111, 6.049], [6.049, 9.513, 2.18], [1.078, 2.781, 4.656], [10.412, 4.265, 7.646], [0.72, 8.871, 4.298], [4.581, 1.426, 2.883], [10.224, 6.388, 5.356], [6.406, 0.276, 0.483], [4.426, 4.542, 0.277], [1.055, 2.538, 9.353], [2.173, 5.29, 10.164], [10.457, 0.275, 4.704], [5.334, 5.789, 5.774], [3.773, 10.805, 0.981], [2.464, 8.87, 6.482], [9.166, 7.632, 9.061], [5.572, 0.721, 5.602], [8.665, 1.148, 0.878], [2.558, 2.22, 1.323], [9.118, 2.303, 6.136]], "Si": [[3.912, 8.129, 3.108], [3.204, 1.005, 2.155], [5.247, 10.058, 0.845], [5.47, 2.678, 9.234], [9.036, 5.572, 4.531], [2.238, 3.522, 5.489], [7.187, 8.664, 5.797]]}}, "run_times": ["melt and quench on the learned potential PET-MAD-S 1.6, 4 runs (99 to 102 atoms): 4,720 to 8,307 s each on 4 vCPUs (AMD EPYC, Intel Xeon).", "r²SCAN+rVV10 relaxation in VASP, 6 runs (99 to 102 atoms): 295 to 596 s each on 16 vCPUs (AMD EPYC).", "r²SCAN response to a field in VASP, 4 runs (99 to 102 atoms): 1,277 to 1,875 s each on 16 vCPUs (AMD EPYC).", "r²SCAN+rVV10 force constants in VASP, 4 runs (99 to 102 atoms): 483 to 808 s each on 16 vCPUs (AMD EPYC, Intel Xeon).", "r²SCAN+rVV10 elastic constants in VASP, 5 runs (99 to 102 atoms): 859 to 2,600 s each on 16 vCPUs (AMD EPYC, Intel Xeon).", "HSE06 levels in VASP, 4 runs (99 to 102 atoms): 155 to 281 s each on 16 vCPUs (AMD EPYC, Intel Xeon).", "r²SCAN optical spectrum in VASP, 4 runs (99 to 102 atoms): 449 to 771 s each on 16 vCPUs (AMD EPYC, Intel Xeon).", "melt and quench on the learned potential PET-MAD-S 1.6 (with VASP's single points, to correct its pressure), 2 runs (102 atoms): 6,279 to 7,161 s each on 4 vCPUs (AMD EPYC).", "r²SCAN+rVV10 elastic constants in VASP, with no result: 1,302 s on 16 vCPUs (AMD EPYC)."]}